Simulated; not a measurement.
{"formula": "CoPdPtAu", "space_group": "P4mm", "property": "relaxed structure and formation energy", "method": {"name": "r²SCAN", "program": "dft", "known_error": "On magnetic metals in our tests, it missed measured formation enthalpies by 0.08 eV per atom and volumes by 2% on average. Its competing phases and elements may have used any of our builds. Put on one zero, their energies agreed within 0.13 meV per atom in nine of ten, but about one magnetic run in fifty ended in another state."}, "notes": ["A learned potential took the relaxation's first steps, and DFT finished it. No distortion of lower symmetry was looked for, except any that an order of spins or orbitals brings, so the crystal may be unstable against one.", "The values with spin–orbit coupling rest on a further run, with no atom moved and the spins started along c. All the others leave it out.", "The hull is built from a list of measured and predicted phases of these elements, in the same method. Most of those were relaxed by a learned potential and then loosely by DFT, which in a few left the potential's cell as it was.", "In our tests the cohesive energies of 22 transition metals missed by 0.4 eV per atom on average, and a compound carries its elements' errors in proportion.", "The states at the Fermi level are averaged over about 0.1 eV.", "Our list of phases has no other structure of this formula, so none was compared.", "r²SCAN puts the magnetic metals Cr, Fe and Co too low in energy beside many of their compounds, so one that has been made can seem unstable, most of all where that element is among its competing phases. In our tests, the formation energies of CoSb, Co₂P, Zr₂Co, HfCo₂, FeGe, FeSi and Cr₃Si lay about 0.1 to 0.2 eV per atom above measured ones, but those of Pt's alloys with Cr or Fe (CrPt₃, FePt, FePt₃ and Fe₃Pt) lay about as far below.", "r²SCAN can give a metal moments that are too large, or that the real one lacks, and can choose the wrong order."], "caution": "Some of these results are doubtful; see the notes after them.", "values": {"formation_energy_eV_per_atom": -0.052, "energy_above_hull_meV_per_atom": 73, "cohesive_energy_eV_per_atom": 4.53, "band_gap_eV": 0.0, "states_at_fermi_level_per_eV_per_atom": 0.54, "unenhanced_sommerfeld_coefficient_mJ_per_K2_per_mol_of_atoms": 1.28, "density_g_per_cm3": 15.56, "volume_Å3_per_atom": 14.87, "magnetic_order": "antiferromagnetic", "kind_of_order_is_decided_in_this_method": false, "net_moment_μB_per_formula_unit": 0.0, "formation_energy_with_spin_orbit_eV_per_atom": -0.047, "band_gap_with_spin_orbit_eV": 0.0, "states_at_fermi_level_with_spin_orbit_per_eV_per_atom": 0.57, "dimensions_of_bonding": 3, "is_polar": true, "nearest_neighbours_Å": {"Co–Pt": 2.59, "Co–Pd": 2.61, "Au–Au": 2.79}, "neighbours": {"Co": "4 Pt at 2.59 Å, 4 Pd at 2.61 Å and 4 Co at 2.79 Å [cuboctahedron]", "Pd": "4 Co at 2.61 Å, 4 Pd at 2.79 Å and 4 Au at 2.88 Å [cuboctahedron]", "Pt": "4 Co at 2.59 Å, 4 Pt at 2.79 Å and 4 Au at 2.93 Å [cuboctahedron]", "Au": "4 Au at 2.79 Å, 4 Pd at 2.88 Å and 4 Pt at 2.93 Å [cuboctahedron]"}, "shortest_distances_of_other_pairs_Å": {"Pd–Pt": 3.38, "Co–Au": 3.81}, "lowest_mixture_of_other_formulas": [{"formula": "PdAu", "space_group": "I4_1/amd", "share_of_atoms": 0.5, "formation_energy_eV_per_atom": -0.111, "structure_is_from": "our own calculations"}, {"formula": "CoPt2", "space_group": "I4/mmm", "share_of_atoms": 0.3, "formation_energy_eV_per_atom": -0.152, "structure_is_from": "Alexandria"}, {"formula": "Co3Pt", "space_group": "P6_3/mmc", "share_of_atoms": 0.2, "formation_energy_eV_per_atom": -0.117, "structure_is_from": "the Materials Project"}], "energy_above_that_mixture_meV_per_atom": 73}, "structure": {"cell": {"a": 2.789, "c": 7.648}, "sites": [["Co", "1a", 0, 0, 0], ["Pd", "1b", 0.5, 0.5, 0.2235], ["Pt", "1b", 0.5, 0.5, 0.781], ["Au", "1a", 0, 0, 0.4978]], "relaxed_in": "r²SCAN", "before_relaxation": {"source": "a calculated one from the Alexandria database", "space_group": "P4mm", "cell": {"a": 2.789, "c": 7.771}, "sites": [["Co", "1a", 0, 0, 0], ["Pd", "1b", 0.5, 0.5, 0.224], ["Pt", "1b", 0.5, 0.5, 0.7795], ["Au", "1a", 0, 0, 0.4985]]}}, "notes_on_the_results": {"notes": ["The formation energy is relative to ferromagnetic fcc Co (lower in r²SCAN than its usual form), fcc Pd (ferromagnetic in r²SCAN, unlike the real metal; the moments lower that metal by about 10 meV per Pd atom), fcc Pt and fcc Au.", "The magnetic order is undecided, since the lowest states are too close to rank with confidence.", "Against the structure on which the magnetic orders were first compared, the lowest one's relaxation strains the crystal by up to 1.8%."]}, "run_times": {"relaxation_and_ground_state": ["The learned potential PET-OMat, first guess at the structure, which DFT may not use (4 atoms): 9 s on 4 vCPUs (Intel Xeon).", "r²SCAN single point, 14 runs: from 6 s (4 atoms, 144 k-points, spin-polarised) to 55 s (16 atoms, 196 k-points, spin-polarised, light settings) on 4 vCPUs (AMD EPYC), summing to 4.1 min.", "r²SCAN single point, 4 runs (spin-polarised): from 22 s (8 atoms, 1,734 k-points) to 57 s (16 atoms, 320 k-points, light settings) on 16 vCPUs, summing to 2.6 min.", "r²SCAN relaxation (4 atoms, 600 k-points, spin-polarised, 5 steps): 15 s on 4 vCPUs (AMD EPYC).", "r²SCAN relaxation, 4 runs (spin-polarised): from 15 s (8 atoms, 392 k-points, 6 steps) to 57 s (16 atoms, 180 k-points, 6 steps) on 16 vCPUs, summing to 2.5 min.", "r²SCAN single point with band energies (8 atoms, 1,734 k-points, bands at 198 k-points, spin-polarised): 39 s on 16 vCPUs (AMD EPYC).", "r²SCAN single point with density of states (8 atoms, 162 k-points, 1,296-point k-mesh for the density of states, spin-polarised): 14 s on 16 vCPUs (AMD EPYC).", "r²SCAN+SOC single point with density of states (8 atoms, 162 k-points, 1,296-point k-mesh for the density of states): 69 s on 16 vCPUs (Intel Xeon).", "Together these used 2.2 vCPU-hours."]}}